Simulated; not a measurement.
{"step": "SiF2I* → SiFI* + F*", "face": "NiSi(010)", "about": "Part of a network of reactions for the thermal atomic layer deposition of NiSi on itself. The slab was cut from the crystal at rev-vdW-DF2's lattice (a = 5.156, b = 3.364, c = 5.600 Å), and is 6.7 Å thick, with its lowest 40% of atoms held and Ni and Si outermost. In rev-vdW-DF2 its surface energy is 16% above that of the lowest face that was tried, (111), at chemical potentials midway between those of the film's equilibria with its two neighbouring solids. In rev-vdW-DF2's tests of this slab with Cl, CO and an adatom, a finer k-mesh than the energies' moved an energy of adsorption by up to 0.01 eV (0.9%), a wider cell (where the site was the same) by 0.05 eV (3.9%), and more held layers by 0.03 eV (2.3%), where the percentages are of those energies' mean size. Large adsorbates in the wide cell also shift the top atoms sideways, by up to 0.5 Å, which those tests don't cover. ", "method": "Plane-wave PAW DFT in our DFT code. rev-vdW-DF2 made the structures and vibrations, from starts that learned potentials proposed, and r²SCAN+rVV10, optB88-vdW and RPBE are single points on those structures. optB88-vdW is close kin to rev-vdW-DF2, so their agreement shows little, and RPBE has no dispersion, so it binds large fragments too weakly. A star marks what is adsorbed. Each fragment is alone in its cell on a clean face, where a film that grows is crowded and rough. Energies are electronic, with no zero-point energy unless they say so. The slab is Ni40Si40, with its lowest 32 atoms held, in a cell of 1.16 nm² by 22.5 Å, with a dipole correction. Its k-mesh is 2×2 shifted for structures and 3×3 shifted for energies, which are extrapolated from a Gaussian smearing of 0.2 eV. Each energy had a search for lower electronic states. rev-vdW-DF2's also tested for a magnet, and the other methods have spin only where it found one. Wavenumbers are with the slab held still, so by the reduced mass the stretch of a bond to one of its atoms is too low, by up to about half where that atom is much the lighter. Reactants and products are each at their lowest found, and apart, from runs that aren't among those timed here. Atoms count as bonded within 1.22 times the sum of their covalent radii plus 0.1 Å, and hollows of different stacking aren't told apart.", "search": "The learned potential PET-MAD began 18 scans and 40 guesses with the bonds half made, and refined the lowest, which it also tried at 24 other places. Another learned potential climbed from 32 copies of the lowest tops. DFT tried 2 of the lowest paths, and a lower one may exist. Moves between sites and conformers are taken to be faster than the step. One calculator jumped between all these structures, which is the likely cause of any warning on its trajectory's energy.", "known_errors": ["Against 15 barriers of small molecules on Ru, Rh, Ir and NiAl, derived from measurements (three are those of functionals that match molecular beams, one of them RPBE), the mean absolute error was 0.41 eV (46% of the mean size) in rev-vdW-DF2, 0.50 (55%) in r²SCAN+rVV10, 0.35 (39%) in optB88-vdW and 0.16 (18%) in RPBE. On average rev-vdW-DF2 put the 7 from the gas 0.56 eV (77%) too low, the 5 splittings on the surface 0.29 eV (31%) too low and the 3 recombinations 0.28 eV (22%) too high. In rev-vdW-DF2, 29 differences between them of over 0.2 eV (0.87 on average) were 58% off, and 86% had the right sign. So rev-vdW-DF2 missed our pass mark (0.2 eV and 25%, with differences under 50% off and 85% right in sign). RPBE met it. Trends between faces are barely tested. No measured case had a halogen, a precursor or a large ligand, or was on Mo or a silicide.", "A random 162 steps were searched again on PET-MAD alone, about three times as hard and from another seed. In rev-vdW-DF2 its top was over 0.1 eV lower (about 14% of a typical barrier) in 24, and that much higher in 11. Only 10 of the lower ones were converged saddles that lead to the products, and those were at most 0.5 eV lower.", "As a test of the program alone, VASP made r²SCAN+rVV10 single points on the same structures for 1099 steps of smaller fragments without spin. Its barriers differed from our DFT code's by a mean 0.004 eV (0.6% of their mean size), and by at most 0.03."], "outcome": "The top is a saddle that was converged on DFT's forces, with a negative curvature along its mode. DFT relaxations from its two sides gave the structures before and after it. Those could stop at 0.05 eV/Å, so either may be a shelf and no true minimum.", "top_above_the_reactants_eV": {"rev-vdW-DF2": 0.41, "r²SCAN+rVV10": 0.47, "optB88-vdW": 0.46, "RPBE": 0.54, "range": "0.13 eV, 28% of their mean size (0.06 eV without RPBE)"}, "reaction_energy_eV": {"rev-vdW-DF2": -0.63, "r²SCAN+rVV10": -0.77, "optB88-vdW": -0.57, "RPBE": -0.56, "range": "0.21 eV, 33% of their mean size (0.20 eV without RPBE)", "signs": "agree"}, "rates": {"about": "By transition-state theory, at kT/h over the highest in free energy of the top and the two sides, with no tunnelling, diffusion or count of equivalent paths. Where two fragments meet, a constant is per site, and is to be multiplied by both coverages. The adsorbate's atoms vibrate harmonically on a rigid slab, with imaginary modes and those under 50 cm⁻¹ raised to that, which understates the entropy of what is loosely bound.", "°C": [200, 300, 400], "forward": {"rev-vdW-DF2_zero_point_change_to_the_top_eV": -0.04, "rev-vdW-DF2_prefactor_over_the_top_at_300_°C_per_s": "3.9e+12", "log10_rate_constant_per_s": {"rev-vdW-DF2": [8.6, 9.3, 9.8], "r²SCAN+rVV10": [8.0, 8.8, 9.4], "optB88-vdW": [8.1, 8.9, 9.5], "RPBE": [7.2, 8.2, 8.8], "range": [1.4, 1.1, 1.0], "range_without_RPBE": [0.6, 0.5, 0.4]}}, "backward": {"rev-vdW-DF2_zero_point_change_to_the_top_eV": -0.02, "rev-vdW-DF2_prefactor_over_the_top_at_300_°C_per_s": "6.4e+12", "log10_rate_constant_per_s": {"rev-vdW-DF2": [1.9, 3.8, 5.2], "r²SCAN+rVV10": [-0.2, 2.1, 3.7], "optB88-vdW": [2.0, 3.9, 5.3], "RPBE": [1.3, 3.3, 4.7], "range": [2.2, 1.8, 1.6], "range_without_RPBE": [2.2, 1.8, 1.6]}}}, "in_rev-vdW-DF2": {"apart": {"SiF2I*": "Si to 1 Si; I to 1 Ni", "F*": "F to 1 Si", "SiFI*": "Si to 2 Si; I to 1 Ni"}, "along_the_path": {"before": {"eV_against_the_top_on_the_structures_mesh": -0.01, "parting_Si2–F3_Å": 1.83, "bonded": "Si to 1 Ni and 1 Si; F to 1 Si; I to 1 Si"}, "top": {"eV_against_the_top_on_the_structures_mesh": 0.0, "parting_Si2–F3_Å": 2.16, "bonded": "Si to 1 Ni and 1 Si; F to 1 Si; I to 1 Si"}, "after": {"eV_against_the_top_on_the_structures_mesh": -0.76, "parting_Si2–F3_Å": 3.87, "bonded": "Si to 2 Ni and 1 Si; F to 1 Si; I to 1 Si"}}, "at_the_top": {"bonds_to_the_slab_Å": {"Si2–Ni(s)": [2.15], "Si2–Si(s)": [2.73], "F3–Si(s)": [1.74], "I4–Si(s)": [2.89]}, "own_bonds_Å": {"F1–Si2": 1.6, "Si2–F3": 2.16, "Si2–I4": 2.6}, "bader_charge_e": -0.54, "bader_charges_e": {"F1": -0.85, "Si2": 1.52, "F3": -0.89, "I4": -0.32}, "work_function_eV": {"clean": 5.01, "with_it": 4.89}, "d_band_centre_of_the_bonded_atoms_when_clean_eV": -1.77, "largest_move_of_a_slab_atom_Å": 0.2, "wavenumbers_cm-1": "77i 31 41 66 90 148 163 190 217 341 475 850", "structure_Å": "F1 0.00 0.00 3.45; Si2 -0.52 0.59 2.05; F3 -1.76 -1.13 1.63; I4 -2.70 1.81 2.76; Si(s) -1.21 -1.06 -0.02; Ni(s) 0.28 0.68 0.05; Si(s) -3.45 1.59 -0.02"}}, "run_times": ["a search for a fragment's poses with the learned potential PET-MAD (84 atoms): 584 s on 16 vCPUs (Intel Xeon).", "a search for a step's saddles with the learned potential PET-MAD (84 atoms): 2,804 s on 16 vCPUs (Intel Xeon).", "rev-vdW-DF2 search for a saddle and its ends in our DFT code, with the learned potential PET-MAD choosing the steps, 2 runs (84 atoms): 773 to 1,241 s each on 16 vCPUs (AMD EPYC, Intel Xeon).", "rev-vdW-DF2 relaxation of a slab in our DFT code (80 atoms): 40 s on 16 vCPUs (Intel Xeon).", "rev-vdW-DF2 single point on a slab in our DFT code, with a search for lower electronic states, 3 runs (80 to 84 atoms): 25 to 288 s each on 16 vCPUs (AMD EPYC, Intel Xeon).", "r²SCAN+rVV10 single point on a slab in our DFT code, with a search for lower electronic states, 2 runs (80 to 84 atoms): 243 to 245 s each on 16 vCPUs (Intel Xeon).", "optB88-vdW single point on a slab in our DFT code, with a search for lower electronic states, 2 runs (80 to 84 atoms): 48 to 80 s each on 16 vCPUs (Intel Xeon).", "RPBE single point on a slab in our DFT code, with a search for lower electronic states, 2 runs (80 to 84 atoms): 28 to 33 s each on 16 vCPUs (AMD EPYC).", "searches for saddles and their ends with a learned potential, and not DFT (84 atoms): 30 s on one shared H100.", "rev-vdW-DF2 force constants of an adsorbate by finite differences in our DFT code (84 atoms): 361 s on 16 vCPUs (AMD EPYC)."]}